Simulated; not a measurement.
{"formula": "Ca3NiAl3Si2", "space_group": "P-62m", "property": "relaxed structure and formation energy", "method": {"name": "r²SCAN", "program": "dft", "known_error": "On alloys and other crystals with few anions or none in our tests, it missed measured formation enthalpies by 0.05 eV per atom and volumes by 1.5% on average. Its competing phases and elements may have used any of our builds. Put on one zero, their energies agreed within 0.13 meV per atom in nine of ten, but about one magnetic run in fifty ended in another state."}, "notes": ["A learned potential took the relaxation's first steps, and DFT finished it. No distortion of lower symmetry was looked for, except any that an order of spins or orbitals brings, so the crystal may be unstable against one.", "The hull is built from a list of measured and predicted phases of these elements, in the same method. Most of those were relaxed by a learned potential and then loosely by DFT, which in a few left the potential's cell as it was.", "In our tests the cohesive energies of 22 transition metals missed by 0.4 eV per atom on average, and a compound carries its elements' errors in proportion.", "The states at the Fermi level are averaged over about 0.1 eV.", "The formation energy is relative to fcc Ca, ferromagnetic fcc Ni, fcc Al and diamond Si.", "Our list of phases has no other structure of this formula, so none was compared."], "structure": {"cell": {"a": 6.85, "c": 4.319}, "sites": [["Ca", "3f", 0.4167, 0, 0], ["Ni", "1a", 0, 0, 0], ["Al", "3g", 0.7684, 0, 0.5], ["Si", "2d", "1/3", "2/3", 0.5]], "relaxed_in": "r²SCAN", "before_relaxation": {"source": "a calculated one from the Alexandria database", "space_group": "P-62m", "cell": {"a": 6.873, "c": 4.335}, "sites": [["Ca", "3f", 0.4173, 0, 0], ["Ni", "1a", 0, 0, 0], ["Al", "3g", 0.7677, 0, 0.5], ["Si", "2d", "1/3", "2/3", 0.5]]}}, "values": {"formation_energy_eV_per_atom": -0.483, "energy_above_hull_meV_per_atom": 68, "cohesive_energy_eV_per_atom": 3.93, "band_gap_eV": 0.0, "states_at_fermi_level_per_eV_per_atom": 0.35, "unenhanced_sommerfeld_coefficient_mJ_per_K2_per_mol_of_atoms": 0.82, "density_g_per_cm3": 2.99, "volume_Å3_per_atom": 19.51, "magnetic_order": "none", "dimensions_of_bonding": 3, "is_polar": false, "nearest_neighbours_Å": {"Ni–Al": 2.68, "Al–Si": 2.7, "Ca–Ni": 2.85}, "neighbours": {"Ca": "1 Ni at 2.85 Å, 4 Si at 2.98 Å, 6 Al (2 at 3.24 and 4 at 3.29 Å) and 4 Ca at 3.56 Å", "Ni": "6 Al at 2.68 Å and 3 Ca at 2.85 Å", "Al": "2 Ni at 2.68 Å, 2 Si at 2.70 Å, 2 Al at 2.75 Å and 6 Ca (2 at 3.24 and 4 at 3.29 Å)", "Si": "3 Al at 2.70 Å and 6 Ca at 2.98 Å"}, "shortest_distances_of_other_pairs_Å": {"Si–Si": 3.96}, "lowest_mixture_of_other_formulas": [{"formula": "CaSi", "space_group": "Cmcm", "share_of_atoms": 0.361, "formation_energy_eV_per_atom": -0.609, "structure_is_from": "the Materials Project"}, {"formula": "Ni2Al3", "space_group": "P-3m1", "share_of_atoms": 0.278, "formation_energy_eV_per_atom": -0.64, "structure_is_from": "the Materials Project"}, {"formula": "CaAl2", "space_group": "Fd-3m", "share_of_atoms": 0.25, "formation_energy_eV_per_atom": -0.363, "structure_is_from": "the Materials Project"}, {"formula": "Ca5Si3", "space_group": "I4/mcm", "share_of_atoms": 0.111, "formation_energy_eV_per_atom": -0.564, "structure_is_from": "the Materials Project"}], "energy_above_that_mixture_meV_per_atom": 68}, "notes_on_the_results": {"notes": ["No moments survive from a start with parallel spins."]}, "run_times": {"relaxation_and_ground_state": ["The learned potential PET-OMat, first guess at the structure, which DFT may not use (9 atoms): 11 s on 4 vCPUs (AMD EPYC).", "r²SCAN single point, 4 runs (9 atoms): from 7 s (200 k-points, light settings) to 13 s (200 k-points, spin-polarised, light settings) on 4 vCPUs (AMD EPYC), summing to 41 s.", "r²SCAN relaxation (9 atoms, 324 k-points, 5 steps): 18 s on 4 vCPUs (AMD EPYC).", "r²SCAN relaxation (9 atoms, 588 k-points, 4 steps): 7 s on 16 vCPUs (AMD EPYC).", "r²SCAN single point with band energies (9 atoms, 324 k-points, bands at 130 k-points): 6 s on 16 vCPUs (AMD EPYC).", "Together these used 8.1 vCPU-minutes."]}}